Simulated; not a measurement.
{"series": "Fluorite oxides with 4 Pr on cation sites and 2 anion vacancies, in a cell of 32 formula units, stress-free", "what_changes": "the host", "about": "These values are gathered from the members' own records, and the series may have further members that aren't given here. A pair of members is compared in the methods that have both. The methods disagree on it if two put it in opposite orders, each by more than any stated margin, and it's otherwise too close to tell if one is within that margin. Signs are counted likewise. A percentage is null where the mean size is within the margin. Agreement between methods doesn't show that they're right.", "quantities": [{"quantity": "the monoclinic (P2₁/c) phase's energy over the polar phase's, in meV per formula unit", "methods_and_checks": ["DFT, from structures that the learned potential PET-MAD proposed. Each semilocal functional has its own relaxations, and any other method is a single point on those of r²SCAN+rVV10. The nearest checks against measurements follow, for r²SCAN+rVV10. The tetragonal phase's energy over the monoclinic's at 0 K, against the heats of that change in hot HfO2 and ZrO2: 28% too high on 2 values (mark 30%); the change is 98% off. This missed our marks. Whether the dopants with which one lab found a high remanent polarisation (Y, La, Sr, Ba, Nd, Sm and Er) favour polar over monoclinic HfO2, at 6.25%, more than those with a low one (Al, Ga, In, Mg, Co and Ni): 42 of 42 pairs go the right way. This met our marks. The order within either group wasn't tested. Which way HfO2's phases move with more Y, Sr, Ba, Mg or Ce, against experiment: 5 of 6 go the right way. This met our marks. The wrong one is Mg's."], "members": [{"member": "Hf0.5Zr0.5O2", "r²SCAN": -20.6, "PBEsol": -20.6, "LDA": -7.4, "HSE06": -30.2}, {"member": "HfO2", "note": "Its own record lists a doubt. The cell that is listed as the polar phase is strongly distorted, and lies 34% of the way to the tetragonal phase.", "r²SCAN": -25.1, "PBEsol": -22.3, "LDA": -6.0, "HSE06": -32.2}, {"member": "ZrO2", "note": "The polar phase isn't kept in LDA. Its own record lists a doubt. The cell that is listed as the polar phase is strongly distorted, and lies 41% of the way to the tetragonal phase.", "r²SCAN": -11.0, "PBEsol": -10.1, "HSE06": -22.4}]}, {"quantity": "the tetragonal (P4₂/nmc) phase's energy over the polar phase's, in meV per formula unit", "methods_and_checks": ["DFT, from structures that the learned potential PET-MAD proposed. Each semilocal functional has its own relaxations, and any other method is a single point on those of r²SCAN+rVV10. The nearest checks against measurements follow, for r²SCAN+rVV10. The tetragonal phase's energy over the monoclinic's at 0 K, against the heats of that change in hot HfO2 and ZrO2: 28% too high on 2 values (mark 30%); the change is 98% off. This missed our marks. Whether the dopants with which one lab found a high remanent polarisation (Y, La, Sr, Ba, Nd, Sm and Er) favour polar over monoclinic HfO2, at 6.25%, more than those with a low one (Al, Ga, In, Mg, Co and Ni): 42 of 42 pairs go the right way. This met our marks. The order within either group wasn't tested. Which way HfO2's phases move with more Y, Sr, Ba, Mg or Ce, against experiment: 5 of 6 go the right way. This met our marks. The wrong one is Mg's."], "members": [{"member": "Hf0.5Zr0.5O2", "note": "Its own record lists a doubt. Of the Hf and Zr that could have eight bonds in the tetragonal cell, fewer keep them in r²SCAN (48%) than in r²SCAN+rVV10 (76%). So that cell has distorted there, and part of the difference between the functionals is one of structure.", "PBEsol": -20.1, "LDA": -36.8, "HSE06": -14.8}, {"member": "HfO2", "note": "Its own record lists a doubt. The cell that is listed as the polar phase is strongly distorted, and lies 34% of the way to the tetragonal phase. The cell that is listed as tetragonal is so only on average. It has distorted with the cell's own period, and only 57% of the Hf and Zr that could have eight bonds keep them. An undistorted tetragonal phase would lie higher. In r²SCAN, the tetragonal phase distorted past our own limits for counting it as that phase.", "PBEsol": -11.1, "LDA": -21.0, "HSE06": -9.3}, {"member": "ZrO2", "note": "The polar phase isn't kept in LDA. Its own record lists a doubt. The cell that is listed as the polar phase is strongly distorted, and lies 41% of the way to the tetragonal phase.", "r²SCAN": -22.9, "PBEsol": -28.7, "HSE06": -22.8}]}, {"quantity": "the polar phase's gap, in eV", "methods_and_checks": ["DFT, from structures that the learned potential PET-MAD proposed. Each semilocal functional has its own relaxations, and any other method is a single point on those of r²SCAN+rVV10. The gap counts a defect's level. The nearest checks against measurements follow. The HSE06 gap, against a film of Hf0.5Zr0.5O2: 6% too high on 1 value (mark 10%). This met our marks."], "members": [{"member": "Hf0.5Zr0.5O2", "r²SCAN+rVV10": 4.09, "r²SCAN": 4.13, "PBEsol": 3.67, "LDA": 3.64, "HSE06": 5.21}, {"member": "HfO2", "note": "Its own record lists a doubt. The cell that is listed as the polar phase is strongly distorted, and lies 34% of the way to the tetragonal phase.", "r²SCAN+rVV10": 4.43, "r²SCAN": 4.5, "PBEsol": 3.93, "LDA": 3.87, "HSE06": 5.57}, {"member": "ZrO2", "note": "The polar phase isn't kept in LDA. Its own record lists a doubt. The cell that is listed as the polar phase is strongly distorted, and lies 41% of the way to the tetragonal phase.", "r²SCAN+rVV10": 4.08, "r²SCAN": 4.13, "PBEsol": 3.6, "HSE06": 5.19}], "agreement": {"margin": 0.03, "all methods": {"on_each_member's_sign": {"agree": 3, "disagree": 0}, "on_each_pair's_order": {"agree": 2, "disagree": 0, "too_close_to_tell": 1}}, "r²SCAN against r²SCAN+rVV10": {"on_each_member's_sign": {"agree": 3, "disagree": 0}, "on_each_pair's_order": {"agree": 2, "disagree": 0, "too_close_to_tell": 1}, "mean_difference": 0.0533, "mean_absolute_difference_as_percent_of_the_mean_size": 1.3, "mean_absolute_difference_in_changes_between_members_as_percent_of_their_mean_size": 8.6}, "PBEsol against r²SCAN+rVV10": {"on_each_member's_sign": {"agree": 3, "disagree": 0}, "on_each_pair's_order": {"agree": 2, "disagree": 0, "too_close_to_tell": 1}, "mean_difference": -0.467, "mean_absolute_difference_as_percent_of_the_mean_size": 11.1, "mean_absolute_difference_in_changes_between_members_as_percent_of_their_mean_size": 22.9}, "HSE06 against r²SCAN+rVV10": {"on_each_member's_sign": {"agree": 3, "disagree": 0}, "on_each_pair's_order": {"agree": 2, "disagree": 0, "too_close_to_tell": 1}, "mean_difference": 1.12, "mean_absolute_difference_as_percent_of_the_mean_size": 26.7, "mean_absolute_difference_in_changes_between_members_as_percent_of_their_mean_size": 8.6}, "LDA against r²SCAN+rVV10": {"on_each_member's_sign": {"agree": 2, "disagree": 0}, "on_each_pair's_order": {"agree": 1, "disagree": 0}, "mean_difference": -0.505, "mean_absolute_difference_as_percent_of_the_mean_size": 11.9, "mean_absolute_difference_in_changes_between_members_as_percent_of_their_mean_size": 32.4}}}, {"quantity": "the barrier to uniform reversal across the cation planes, in meV per formula unit", "methods_and_checks": ["DFT, from structures that the learned potential PET-MAD proposed. Each semilocal functional has its own relaxations, and any other method is a single point on those of r²SCAN+rVV10. A barrier is its top over the starting state, so it leaves out the larger climb from any lower structure on the way. Barriers have no measured values. The nearest checks against measurements follow, for r²SCAN+rVV10. The steepest slope of a uniform reversal's energy against its polarisation, on the route where it's least, against the coercive fields along c of (111) HfO2 films with Ce, Y or Zr: 7.7 times as large on 5 values (mark 50%). This missed our marks. Films switch by nuclei and moving walls."], "members": [{"member": "Hf0.5Zr0.5O2", "r²SCAN+rVV10": 158.0, "r²SCAN": 166.4, "PBEsol": 157.0, "LDA": 157.6, "HSE06": 184.2}, {"member": "HfO2", "note": "Its own record lists a doubt. The cell that is listed as the polar phase is strongly distorted, and lies 34% of the way to the tetragonal phase. In PBEsol, the reversed state of the route across the cation planes relaxed to a structure nearer to the tetragonal phase. In LDA, the reversed state of the route across the cation planes relaxed to a structure nearer to the tetragonal phase. On the route across the cation planes, in r²SCAN+rVV10 and r²SCAN, an atom ends on another site than its own, as when it fills a vacancy. That hop is part of the route's energies and of the charge that it moves.", "r²SCAN": 194.7, "HSE06": 211.7}, {"member": "ZrO2", "note": "No value, as the reversed state relaxed to a structure nearer to the tetragonal phase."}]}, {"quantity": "the barrier on the lowest free path found, in meV per formula unit", "methods_and_checks": ["DFT, from structures that the learned potential PET-MAD proposed. Each semilocal functional has its own relaxations, and any other method is a single point on those of r²SCAN+rVV10. A barrier is its top over the starting state, so it leaves out the larger climb from any lower structure on the way. On a free path the rows of atoms needn't reverse in step, so its barrier depends on the cell's size. The main method is r²SCAN+rVV10. The other methods have only the saddle that is highest in the main one. Barriers have no measured values. The nearest checks against measurements follow, for r²SCAN+rVV10. The steepest slope of a uniform reversal's energy against its polarisation, on the route where it's least, against the coercive fields along c of (111) HfO2 films with Ce, Y or Zr: 7.7 times as large on 5 values (mark 50%). This missed our marks. Films switch by nuclei and moving walls."], "members": [{"member": "Hf0.5Zr0.5O2", "note": "Not every route had a reversed state to search towards.", "r²SCAN+rVV10": 61.6, "r²SCAN": 62.2, "PBEsol": 56.9, "LDA": 60.4, "HSE06": 65.9}, {"member": "HfO2", "note": "Not every route had a reversed state to search towards. The free path began as the route across the cation planes. Its own record lists a doubt. The cell that is listed as the polar phase is strongly distorted, and lies 34% of the way to the tetragonal phase. On the route across the cation planes, in r²SCAN+rVV10 and r²SCAN, an atom ends on another site than its own, as when it fills a vacancy. That hop is part of the route's energies and of the charge that it moves.", "r²SCAN": 61.3, "PBEsol": 63.3, "LDA": 66.4, "HSE06": 68.8}, {"member": "ZrO2", "note": "No value, for a reason that its own record gives."}]}, {"quantity": "the polarisation that reverses across the cation planes, in μC/cm²", "methods_and_checks": ["DFT, from structures that the learned potential PET-MAD proposed. Each semilocal functional has its own relaxations, and any other method is a single point on those of r²SCAN+rVV10. The nearest checks against measurements follow, for r²SCAN+rVV10. The polarisation by the tetragonal route, against spontaneous ones inferred from Y-doped HfO2 films: 12% off on 3 values (mark 20%). This met our marks. That polarisation, against √3 times the remanent one of (111) HfO2 films with Ce, Y or Zr: 2.1 times as large on 5 values (mark 20%); the changes are 46% off; 2 of 2 go the right way. This missed our marks. A remanent value counts only the part of a film that is polar and switches."], "members": [{"member": "Hf0.5Zr0.5O2", "r²SCAN+rVV10": 68.2, "r²SCAN": 69.0, "PBEsol": 68.7, "LDA": 69.8}, {"member": "HfO2", "note": "Its own record lists a doubt. The cell that is listed as the polar phase is strongly distorted, and lies 34% of the way to the tetragonal phase. In PBEsol, the reversed state of the route across the cation planes relaxed to a structure nearer to the tetragonal phase. In LDA, the reversed state of the route across the cation planes relaxed to a structure nearer to the tetragonal phase. On the route across the cation planes, in r²SCAN+rVV10 and r²SCAN, an atom ends on another site than its own, as when it fills a vacancy. That hop is part of the route's energies and of the charge that it moves.", "r²SCAN": 74.9}, {"member": "ZrO2", "note": "No value, as the reversed state relaxed to a structure nearer to the tetragonal phase."}]}]}